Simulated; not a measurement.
{"formula": "ZrOTe", "space_group": "P4/nmm", "property": "point defect", "of": {"defect": "interstitial H"}, "method": {"name": "DD-RSH-CAM supercell at one k-point, with the atoms held where r²SCAN+rVV10 left them after a search in PBEsol, and corrected for its size", "program": "VASP 6.6.1, with our DFT code for the band gap and the permittivities, and pydefect 0.10.1 for the correction", "known_error": "Hydrogen's levels were 0.13 eV from measured ones on average in eight semiconductors."}, "notes": ["Charges from +1 to −1 were calculated, in a supercell of 48 atoms whose images lie 10.3 Å apart. There, at one mean-value k-point, away from Γ, VASP relaxed ten defect structures with PBEsol, and then, with r²SCAN+rVV10, the best at each charge that the defect held. A relaxation stops, often at its first step in the second functional, once it is predicted to gain under 4 meV more in the first or 8 meV in the second, and that gain is counted. One that runs out of steps may have up to 50 meV left. The size correction (after Kumagai and Oba) uses a static permittivity of 11 to 24 by axis.", "Only its likeliest places were calculated, so a lower one may have been missed. Only the nearest neighbours are listed, so longer bonds may be left out.", "The remaining notes are on the crystal's structure and ground state.", "With spin–orbit coupling a gap in r²SCAN+rVV10 is usually too narrow, so it needn't be nearer the real one than the gap without."], "caution": "The crystal's structure or ground state is in some doubt; see the notes after the results.", "values": {"host_band_gap_eV": 1.3, "stable_charges": [1, -1], "transition_levels": [{"charges": "+1/-1", "above_valence_band_eV": 0.41, "below_conduction_band_eV": 0.89}]}, "structure": {"origin_choice": 2, "cell": {"a": 3.646, "c": 8.987}, "sites": [["Zr", "2c", 0.25, 0.25, 0.1334], ["O", "2a", 0.75, 0.25, 0], ["Te", "2c", 0.25, 0.25, 0.6818]], "relaxed_in": "r²SCAN+rVV10", "starting_structure": "a calculated one from the Alexandria database"}, "ground_state": {"method": "r²SCAN+rVV10", "program": "our DFT code", "energy_above_hull_meV_per_atom": 21, "magnetic_order": "none"}, "notes_on_the_results": {"notes": ["VASP then ran DD-RSH-CAM on two of the defect's structures and on the perfect cell, with the atoms held. Those are the states that were stable in r²SCAN or might become so, and the hybrid hasn't tested any other charge. The valence-band top is the perfect cell's highest level, moved by r²SCAN's step from its k-point to the true top, and the gap of 1.3 eV is DD-RSH-CAM's by our DFT code. These values leave out spin–orbit coupling, which narrows the ground state's gap by 0.23 eV. DD-RSH-CAM's share of exact exchange falls from 100% at short range to 9% at long range, which is the inverse of the crystal's electronic permittivity, and is half way between at 0.4 Å. Where a band edge is made of d levels whose shell isn't full, DD-RSH-CAM's gap can be far too wide: by 1 to 3 eV in the monoxides from MnO to NiO (Liu et al., 2020, J. Phys.: Condens. Matter 32, 015502). In our tests it is 0.7 eV too wide in TiO₂, whose shell is empty, and in LiCoO₂, whose cobalt has no moment, it is 6.5 eV where HSE06 gives 4.2.", "As the Fermi level rises through the gap, the defect's charge goes from +1 to −1. (+1/−1) lies 0.41 eV above the valence-band top and 0.89 eV below the conduction-band bottom. It takes more than one electron at once (negative U), and there the charge 0 lies 0.40 eV higher by a hydrogen-like estimate.", "Counting from the valence-band top, the study from r²SCAN+rVV10's energies, in HSE06's gap of 1.3 eV, has (+1/−1) at 0.38 eV. That puts (+1/−1) 0.91 eV below HSE06's conduction-band bottom.", "At a charge of +1, it has 1 Te at 1.89 Å. At a charge of −1, it has 1 Zr at 1.84 Å.", "The remaining notes are on the crystal's structure and ground state.", "At its size, the gap in r²SCAN+rVV10 is typically 20 to 40% too narrow, by our tests, and can be under half the real one."]}, "run_times": {"this_property": ["Our DFT code, r²SCAN DFPT permittivity and Born charges with their ground state (6 atoms, 196 k-points, 1,176-point k-mesh for the density and further k-points of its own for the field's response): 55 s on 4 vCPUs (AMD EPYC 9R45).", "Our DFT code, RPA@r²SCAN dielectric matrix at one q-point with its ground state (6 atoms, 9 k-points, 1,072 empty bands, 150 eV screening cutoff): 18 s on 16 vCPUs (Intel Xeon).", "Our DFT code, DD-RSH-CAM single point (6 atoms, 128 k-points): 22 s on 16 vCPUs (Intel Xeon).", "Our DFT code, DD-RSH-CAM's screened stand-in single point with band energies (6 atoms, 128 k-points, bands at 2 k-points): 42 s on 16 vCPUs (Intel Xeon).", "Our DFT code, r²SCAN single point, 2 runs (6 atoms): 6 s (100 k-points) and 6 s (294 k-points) on 4 vCPUs (AMD EPYC).", "Our DFT code, r²SCAN single point with band energies, 2 runs (6 atoms, 196 k-points): 7 s (bands at 17 k-points) and 11 s (bands at 123 k-points) on 4 vCPUs (AMD EPYC).", "Our DFT code, HSE06 single point with band energies (6 atoms, 128 k-points, bands at 2 k-points): 37 s on 16 vCPUs (Intel Xeon).", "Our DFT code, r²SCAN single point with band energies (6 atoms, 144 k-points, bands at 4 k-points): 7 s on 4 vCPUs (Intel Xeon).", "Our DFT code, r²SCAN DFPT Γ-point phonons, permittivity and Born charges with their ground state (6 atoms, 196 k-points, 1,176-point k-mesh for the density and further k-points of its own for the field's response): 56 s on 16 vCPUs (Intel Xeon).", "pydefect, finite-size charge corrections, 12 runs: 2 to 3 s each on 4 vCPUs, summing to 26 s.", "Its runs, timed or not, include those on the perfect crystal, and the semilocal search for the defect's structures."]}}